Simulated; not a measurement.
{"formula": "YAgSe2", "space_group": "P2_12_12_1", "property": "point defect", "of": {"defect": "Br on Se's site", "site": ["Se", "4a", 0.2305, 0.5905, 0.7262]}, "method": {"name": "HSE06 supercell at one k-point, with the atoms held where r²SCAN left them after a search in PBEsol, and corrected for its size", "program": "VASP 6.6.1, with our DFT code for the band gap and the permittivities, and pydefect 0.10.1 for the correction"}, "notes": ["Charges from +1 to −1 were calculated, in a supercell of 64 atoms whose images lie 10.9 Å apart. There, at one mean-value k-point, away from Γ, VASP relaxed eleven defect structures with PBEsol, and then, with r²SCAN, the best at each charge that the defect held. A relaxation stops, often at its first step in the second functional, once it is predicted to gain under 4 meV more in the first or 8 meV in the second, and that gain is counted. One that runs out of steps may have up to 50 meV left. The size correction (after Kumagai and Oba) uses a static permittivity of 14.6 to 17.3 by axis. Of two sites it is on the one that is lowest at a charge of +1, by 0.03 eV in PBEsol. Its other charges were started only there, and on another site its levels may differ.", "Only the nearest neighbours are listed, so longer bonds may be left out.", "A shallow level's depth isn't the hybrid's own, since the model takes its mass and permittivity from the study in r²SCAN.", "The remaining notes are on the crystal's structure and ground state.", "A real form can lie above another if it is made at high pressure or temperature. DFT can also misrank two forms, as r²SCAN puts rutile above anatase, and hcp Co above bcc.", "r²SCAN puts Cu's and Ag's filled d levels too high, so such a compound's gap is typically 0.6 to 1.1 eV too narrow, and can close."], "caution": "Some of these results are doubtful; see the notes after them.", "structure": {"cell": {"a": 4.243, "b": 6.821, "c": 13.787}, "sites": [["Ag", "4a", 0.005, 0.2051, 0.3743], ["Y", "4a", 0.2302, 0.7055, 0.3725], ["Se", "4a", 0.2305, 0.5905, 0.7262], ["Se", "4a", 0.2349, 0.991, 0.5258]], "relaxed_in": "r²SCAN", "starting_structure": "a calculated one from the Materials Project"}, "values": {"host_band_gap_eV": 2.06, "stable_charges": [1, 0], "transition_levels": [{"charges": "+1/0", "above_valence_band_eV": 2.01, "below_conduction_band_eV": 0.05, "kind": "shallow donor"}]}, "ground_state": {"method": "r²SCAN", "program": "our DFT code", "energy_above_hull_meV_per_atom": 10, "magnetic_order": "none"}, "notes_on_the_results": {"notes": ["VASP then ran HSE06 on two of the defect's structures and on the perfect cell, with the atoms held. Those are the states that were stable in r²SCAN or might become so, and the hybrid hasn't tested any other charge. The valence-band top is the perfect cell's highest level, moved by r²SCAN's step from its k-point to the true top, and the gap of 2.1 eV is HSE06's by our DFT code.", "As the Fermi level rises through the gap, the defect's charge goes from +1 to 0. (+1/0) is shallow: no deeper state of its electron was found, and a hydrogen-like model with a calculated band mass of 0.96 free-electron masses binds it by roughly 0.05 eV. No negative state was found to be stable in the gap.", "Counting from the valence-band top, the study from r²SCAN's energies, in the same gap, has (+1/0) shallow, about 0.05 eV from the conduction-band bottom by a hydrogen-like model.", "At a charge of +1, it has 3 Y at 2.95 Å, where Se had 2 Ag at 2.71 Å and 3 Y at 2.87 Å (of which 2 Ag are now 3.71 to 4.05 Å away), and one Ag atom has moved 1.5 Å away from the defect's site.", "In HSE06 some of the charge is in a band at a charge of 0, so that state is left out.", "At a charge of −1 the extra electrons spread widely from each of the search's usual starting structures that settled in PBEsol, whose conduction band lies too low. So four distorted starting structures were relaxed again at a k-point where that band lies 0.08 eV higher. None gave a settled structure with those electrons localised in the gap. A DX centre isn't ruled out.", "These further numbers aren't settled. A state at a charge of 0 isn't counted, since some of the charge is in a band. If it is counted, then by HSE06's own states, at +1 and 0, (+1/0) lies 0.17 eV inside the conduction band. The energy of so spread an electron depends on the cell. At its one k-point, the perfect crystal's lowest empty level lies 0.34 eV above the conduction-band bottom, and the electron gains up to 0.08 eV by exchange with itself.", "The remaining notes are on the crystal's structure and ground state.", "The crystal lies 10 meV per atom above another structure of this formula, one built by analogy with a form of YAgTe₂, in space group P-42_1m."], "on_the_method": {"known_error": "Twenty donors' levels were 0.13 eV from measured ones on average, but the eight deeper than 0.1 eV were 0.3 off and the worst 1.2."}}, "run_times": {"this_property": ["Our DFT code, r²SCAN single point (16 atoms, 24 k-points): 18 s on 4 vCPUs (AMD EPYC).", "Our DFT code, HSE06 single point with band energies (16 atoms, 24 k-points, bands at 2 k-points): 3.4 min on 16 vCPUs (AMD EPYC).", "Our DFT code, r²SCAN single point with band energies (16 atoms, 64 k-points, bands at 4 k-points): 32 s on 4 vCPUs (AMD EPYC).", "Our DFT code, r²SCAN DFPT Γ-point phonons, permittivity and Born charges with their ground state (16 atoms, 48 k-points, further k-points of its own for the field's response): 3.0 min on 16 vCPUs (AMD EPYC).", "pydefect, finite-size charge corrections, 11 runs: 2 to 3 s each on 4 vCPUs (AMD EPYC), summing to 27 s.", "Its runs, timed or not, include those on the perfect crystal, and the semilocal search for the defect's structures."]}}